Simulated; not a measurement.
{"formula": "AgScF5", "space_group": "Immm", "property": "Bader charges", "method": {"name": "r²SCAN, with Bader's analysis of the density", "program": "our DFT code", "known_error": "In our tests on over 100 crystals, our DFT code's and VASP's mean charges of an element differed by 0.01 e in the median, and by about 0.3 e at most, in perchlorates, where our DFT code's match a calculation with all the electrons."}, "notes": ["Sites are numbered by element in the order of the structure's list, and are given only where an element's atoms differ by 0.05 e or more.", "A Bader charge is not an oxidation state: in a salt it's usually smaller, and in an alloy it also counts how the atoms share the space.", "Our own script averages the atoms' charges, and gives any maximum of the density on a bond between two like atoms of a non-metal or metalloid to those atoms.", "The remaining notes are on the crystal's structure and ground state.", "r²SCAN can choose the wrong magnetic order, or give one to a crystal that really has none."], "caution": "The crystal's structure or ground state is in some doubt; see the notes after the results.", "structure": {"cell": {"a": 3.98, "b": 6.66, "c": 8.072}, "sites": [["Ag", "2a", 0, 0, 0], ["Sc", "2c", 0.5, 0.5, 0], ["F", "2d", 0.5, 0, 0.5], ["F", "4h", 0, 0.3018, 0.5], ["F", "4i", 0, 0, 0.2506]], "relaxed_in": "r²SCAN", "starting_structure": "a calculated one from the Alexandria database"}, "values": {"mean_charges_e": {"Ag": 1.35, "Sc": 2.27, "F": -0.72}, "charges_of_unlike_sites_e": {"F1": -0.77, "F2": -0.73, "F3": -0.69}, "mean_basin_volumes_Å3": {"Ag": 16.1, "Sc": 8.0, "F": 16.2}}, "ground_state": {"method": "r²SCAN", "program": "our DFT code", "energy_above_hull_meV_per_atom": 66, "magnetic_order": "antiferromagnetic"}, "notes_on_the_results": {"notes": ["The remaining notes are on the crystal's structure and ground state.", "Without a U, the gap in r²SCAN of a compound with moments on an open d shell can be several times too narrow."]}, "run_times": {"this_property": ["Our DFT code, r²SCAN single point with Bader charges (14 atoms, 180 k-points, spin-polarised): 16 s on 16 vCPUs (AMD EPYC)."]}}